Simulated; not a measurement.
{"formula": "C14H10CdN2O5", "space_group": "P2/c", "property": "effective masses", "method": {"name": "r²SCAN+rVV10 without spin–orbit coupling or phonons, as the bare bands' conductivity masses, averaged over each edge's carriers at 300 K", "program": "The DFT code and BoltzTraP2 26.3.1"}, "notes": ["A carrier's mass is the harmonic mean over directions.", "The distance to the next band is the least at one k-point, among the states within 0.1 eV of the edge.", "A density-of-states mass gives the effective density of states at 300 K, and can lie under the conductivity mass where a band isn't parabolic.", "Values are capped at 50 mₑ. A heavier mass is only rough, and the interpolation's noise can make it far too light.", "Coordinates of k are in the reciprocal axes of the conventional cell.", "The remaining notes are on the crystal's structure and ground state.", "The gap in r²SCAN+rVV10 is typically 20 to 30% too narrow, by our tests."], "caution": "Some of these results are doubtful; see the notes after them.", "values": {"electron_mass_mₑ": 7.5, "electron_masses_by_direction_mₑ": {"along b": 3.7, "along c": 8.2, "along a": "over 50"}, "electron_density_of_states_mass_mₑ": 5.7, "effective_density_of_conduction_states_at_300_K_per_cm3": 3.4e+20, "conduction_bottom_at": "zone-boundary point k = (0.5, 0.5, 0)", "distance_to_the_next_conduction_band_eV": 0.0, "hole_mass_mₑ": 45, "hole_masses_by_direction_mₑ": {"along c": 16, "along a": "over 50", "along b": "over 50"}, "hole_density_of_states_mass_mₑ": 18, "effective_density_of_valence_states_at_300_K_per_cm3": 1.9e+21, "valence_top_at": "zone-boundary point k = (0.5, 0.5, 0)", "distance_to_the_next_valence_band_eV": 0.0}, "structure": {"cell": {"a": 14.823, "b": 6.337, "c": 6.66, "beta": 91.03}, "sites": [["N", "4g", 0.4957, 0.0985, 0.0053], ["H", "4g", 0.0379, 0.1013, 0.1717], ["H", "4g", 0.1847, 0.0426, 0.9674], ["H", "4g", 0.3044, 0.3752, 0.6641], ["H", "4g", 0.3373, 0.1129, 0.4283], ["H", "4g", 0.4567, 0.4707, 0.121], ["Cd", "2e", 0, 0.6566, 0.25], ["C", "4g", 0.1459, 0.4435, 0.0917], ["C", "4g", 0.2355, 0.3435, 0.0694], ["C", "4g", 0.2445, 0.1347, 1.0035], ["C", "4g", 0.3122, 0.4638, 0.1132], ["C", "4g", 0.3293, 0.0473, 0.9815], ["C", "4g", 0.397, 0.3779, 0.0895], ["C", "4g", 0.4062, 0.1692, 0.0252], ["O", "2e", 0, 0.0066, 0.25], ["O", "4g", 0.0736, 0.3342, 0.0684], ["O", "4g", 0.1421, 0.364, 0.6378]], "relaxed_in": "r²SCAN+rVV10", "starting_structure": "a measured one from the Crystallography Open Database"}, "ground_state": {"method": "r²SCAN+rVV10", "program": "dft", "energy_above_hull_meV_per_atom": 224, "magnetic_order": "none"}, "notes_on_the_results": {"notes": ["Electrons, whose edge lies at the zone-boundary point k = (0.5, 0.5, 0): 3.74 mₑ along b, 8.22 along c and 100 along a, with a harmonic mean of 7.52. Their density-of-states mass, with all bands and valleys, is 5.66 mₑ. At the edge's own wavevector, the next band lies 0.36 eV higher. Among the states within 0.1 eV of the edge, that vertical distance falls to zero.", "Holes, whose edge lies at the zone-boundary point k = (0.5, 0.5, 0): 15.6 mₑ along c, 650 along a and 850 along b, with a harmonic mean of 45.0. Their density-of-states mass, with all bands and valleys, is 17.7 mₑ. At the edge's own wavevector, the next band lies 0.18 eV lower. Among the states within 0.1 eV of the edge, that vertical distance falls to zero.", "HSE06 puts the valence top at zone-boundary point k = (0.5, 0, 0), so the holes' masses may differ from these.", "The remaining notes are on the crystal's structure and ground state.", "Its volume ends 6% smaller than in the measured structure from which it began."], "on_the_method": {"known_error": "We have no test on bands as narrow as its electrons' and holes', whose masses depend strongly on the functional, and whose real carriers often hop as small polarons."}}, "run_times": {"this_property": ["r²SCAN+rVV10 single point with band energies, 6 runs (64 atoms, 18 k-points): from 8 s (bands at 1 k-point) to 73 s (bands at 320 k-points) on 16 vCPUs (AMD EPYC), summing to 4.2 min.", "BoltzTraP2, band interpolation and Boltzmann transport (64 atoms, 5 bands, 342 irreducible k-points): 3 s on 4 vCPUs (Intel Xeon).", "Together these used 68 vCPU-minutes."]}}